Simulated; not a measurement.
{"formula": "CuAlO(AsO4)", "space_group": "P2_1/c", "property": "Bader charges", "method": {"name": "r²SCAN, with Bader's analysis of the density", "program": "our DFT code", "known_error": "In our tests on over 100 crystals, our DFT code's and VASP's mean charges of an element differed by 0.01 e in the median, and by about 0.3 e at most, in perchlorates, where our DFT code's match a calculation with all the electrons."}, "notes": ["Sites are numbered by element in the order of the structure's list, and are given only where an element's atoms differ by 0.05 e or more.", "A Bader charge is not an oxidation state: in a salt it's usually smaller, and in an alloy it also counts how the atoms share the space.", "Our own script averages the atoms' charges, and gives any maximum of the density on a bond between two like atoms of a non-metal or metalloid to those atoms.", "The remaining notes are on the crystal's structure and ground state.", "r²SCAN can choose the wrong magnetic order, or give one to a crystal that really has none."], "caution": "The crystal's structure or ground state is in some doubt; see the notes after the results.", "structure": {"cell": {"a": 7.331, "b": 10.206, "c": 5.642, "beta": 100.26}, "sites": [["Cu", "4e", 0.0395, 0.1403, 0.0898], ["Al", "4e", 0.3535, 0.178, 0.5632], ["As", "4e", 0.2267, 0.6099, 0.9222], ["O", "4e", 0.0678, 0.6941, 0.0416], ["O", "4e", 0.1279, 0.5406, 0.6533], ["O", "4e", 0.2632, 0.2224, 0.2661], ["O", "4e", 0.3045, 0.0125, 0.6131], ["O", "4e", 0.405, 0.7032, 0.8757]], "relaxed_in": "r²SCAN", "starting_structure": "a measured one from the Crystallography Open Database"}, "values": {"mean_charges_e": {"Cu": 1.27, "Al": 2.58, "As": 2.89, "O": -1.35}, "charges_of_unlike_sites_e": {"O1": -1.21, "O2": -1.18, "O3": -1.58, "O4": -1.39, "O5": -1.38}, "mean_basin_volumes_Å3": {"Cu": 10.6, "Al": 3.5, "As": 7.4, "O": 15.8}}, "ground_state": {"method": "r²SCAN", "program": "our DFT code", "energy_above_hull_meV_per_atom": 0, "magnetic_order": "antiferromagnetic"}, "notes_on_the_results": {"notes": ["The basins leave out 3% of the cell, where the density is under 0.001 electrons per bohr³.", "The remaining notes are on the crystal's structure and ground state.", "Without a U, the gap in r²SCAN of a compound with moments on an open d shell can be several times too narrow."]}, "run_times": {"this_property": ["Our DFT code, r²SCAN single point with Bader charges (32 atoms, 108 k-points, spin-polarised): 2.0 min on 16 vCPUs (AMD EPYC)."]}}